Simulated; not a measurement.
{"series": "The resistivity of foreign atoms between the sites of NiAl", "what_changes": "the foreign element", "about": "These values are gathered from the members' own records, and the series may have further members that aren't given here. A pair of members is compared in the methods that have both. The methods disagree on it if two put it in opposite orders, each by more than any stated margin, and it's otherwise too close to tell if one is within that margin. Signs are counted likewise. A percentage is null where the mean size is within the margin. Agreement between methods doesn't show that they're right.", "quantities": [{"quantity": "the added resistivity in the dilute limit, in µΩ·cm per at.%, as a mean over directions", "methods_and_checks": ["The cold residual resistivity of a lone relaxed defect, by plane-wave PAW DFT, with no spin–orbit coupling. This method passed its lab check on elemental metals. The main method differed from the measured residual resistivities of 67 solutes and vacancies, in 12 elemental metals, by 30% on average, where our limit for passing is 35%. The 6 vacancies were off by a factor of 1.6 on average (5 too high), and the 12 solutes in cobalt by a factor of 1.6 on average (11 too low). The worst was a magnetic solute, too low by a factor of 4.9 in r²SCAN, but within a quarter in three other functionals. The main method differed from 6 less certain values, among them Ru's only two, by a factor of 2.3 on average. We found no measurement for Rh, Ir or a compound."], "members": [{"member": "H", "r²SCAN": 1.51, "PBEsol": 1.45, "RPBE": 1.48, "LAK": 1.58}, {"member": "B", "r²SCAN": 6.74, "PBEsol": 6.63, "RPBE": 6.71, "LAK": 6.94}, {"member": "C", "note": "Another form lies within 0.04 eV, and may be the real one.", "r²SCAN": 8.56, "PBEsol": 8.51, "RPBE": 8.5, "LAK": 8.7}, {"member": "N", "r²SCAN": 12.7, "PBEsol": 12.7, "RPBE": 12.8, "LAK": 12.9}, {"member": "O", "r²SCAN": 11.1, "PBEsol": 10.9, "RPBE": 11.0, "LAK": 11.5}, {"member": "F", "r²SCAN": 8.48, "PBEsol": 8.05, "RPBE": 8.04, "LAK": 9.01}, {"member": "P", "note": "Its r²SCAN energy of formation is about 0.3 eV lower than in the small cell, and so may not have converged. Even the large cell's outer half moves by 0.04 Å (rms), where under 0.01 is usual, so the defect's resistivity and energy may depend on the cell.", "r²SCAN": 13.6, "PBEsol": 13.3, "RPBE": 13.4, "LAK": 14.1}, {"member": "S", "note": "Its r²SCAN energy of formation is about 0.3 eV lower than in the small cell, and so may not have converged.", "r²SCAN": 13.7, "PBEsol": 13.4, "RPBE": 13.5, "LAK": 14.2}, {"member": "Cl", "note": "Its r²SCAN energy of formation is about 0.4 eV lower than in the small cell, and so may not have converged.", "r²SCAN": 14.5, "PBEsol": 14.1, "RPBE": 14.2, "LAK": 15.0}], "agreement": {"margin": 0.1, "all methods": {"on_each_member's_sign": {"agree": 9, "disagree": 0}, "on_each_pair's_order": {"agree": 34, "disagree": 1, "too_close_to_tell": 1}}, "PBEsol against r²SCAN": {"on_each_member's_sign": {"agree": 9, "disagree": 0}, "on_each_pair's_order": {"agree": 34, "disagree": 0, "too_close_to_tell": 2}, "mean_difference": -0.206, "mean_absolute_difference_as_percent_of_the_mean_size": 2.0, "mean_absolute_difference_in_changes_between_members_as_percent_of_their_mean_size": 3.9}, "RPBE against r²SCAN": {"on_each_member's_sign": {"agree": 9, "disagree": 0}, "on_each_pair's_order": {"agree": 34, "disagree": 0, "too_close_to_tell": 2}, "mean_difference": -0.14, "mean_absolute_difference_as_percent_of_the_mean_size": 1.6, "mean_absolute_difference_in_changes_between_members_as_percent_of_their_mean_size": 4.0}, "LAK against r²SCAN": {"on_each_member's_sign": {"agree": 9, "disagree": 0}, "on_each_pair's_order": {"agree": 34, "disagree": 0, "too_close_to_tell": 2}, "mean_difference": 0.338, "mean_absolute_difference_as_percent_of_the_mean_size": 3.3, "mean_absolute_difference_in_changes_between_members_as_percent_of_their_mean_size": 4.4}}}]}